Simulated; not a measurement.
{"formula": "Si2CN4", "space_group": "Aea2", "property": "a dopant's or impurity's charge states, levels and formation energy", "of": {"defect": "As on N's site", "site": ["N", "8b", 0.0282, 0.0856, 0.0553]}, "series": ["Guests on N's site in Si2CN4 (Aea2)", "As on N's site in different crystals"], "results": {"r²SCAN": {"method": {"name": "r²SCAN supercell at one k-point, searched from several starting structures in PBEsol, corrected for its size, and set against HSE06's band edges", "program": "VASP 6.6.1 for the supercells and the alignment of the band edges, and our DFT code for the host's permittivities, gap in HSE06 and competing phases, with our own scripts for the search, the relaxations and the size correction", "known_error": "As it's run here, against 16 measured levels of s and p elements on a site (12 in Si or Ge), this method was 0.09 eV off on average, or 7% of the gap (34% at worst), where guessing mid-gap is 31% off. That passed our mark. It gave no value for 2 more. The tests of the method as it's run here weren't blind: the calculation, and our rules for which values count, were refined after results on those cases had been seen, though nothing was fitted to them. Formation energies were checked only for 8 interstitial 3d metals in Si, and were 0.43 eV (16%) from measured ones on average, and mostly too low.", "formation_energies": "They are VASP's, and aren't shifted to our DFT code's, since no repeat in that code gave one. Only one of the host's elements is set by our DFT code's formation energy of the host. VASP's PAW files here are lighter, and on 247 binary compounds such files' formation energies differed from our DFT code's by 2% on average, but by up to 0.6 eV an ion in oxides."}, "values": {"stable_charges": null, "transition_levels": null, "formation_energy_with_fermi_level_at_valence_band_top_eV": null, "formation_energy_with_fermi_level_in_mid_gap_eV": null}}, "HSE06": {"method": {"name": "HSE06 supercell at one k-point, with the atoms relaxed from where r²SCAN left them after a search in PBEsol, and corrected for its size", "program": "Our DFT code, after the semilocal runs in VASP 6.6.1, with our own scripts for the search, the relaxations and the size correction", "known_error": "As it's run here, against 18 measured levels of s and p elements on a site (13 in Si or Ge), this method was 0.08 eV off on average, or 9% of the gap (36% at worst), and mostly too high, where guessing mid-gap is 32% off. That passed our mark. The tests of the method as it's run here weren't blind: the calculation, and our rules for which values count, were refined after results on those cases had been seen, though nothing was fitted to them."}, "values": {"stable_charges": null, "transition_levels": null}}, "DD-RSH-CAM": {"method": {"name": "DD-RSH-CAM supercell at one k-point, with the atoms relaxed from where r²SCAN left them after a search in PBEsol, and corrected for its size", "program": "Our DFT code, after the semilocal runs in VASP 6.6.1, with our own scripts for the search, the relaxations and the size correction", "known_error": "As it's run here, against 16 measured levels of s and p elements on a site (13 in Si or Ge), this method was 0.10 eV off on average, or 10% of the gap (42% at worst), and mostly too high, where guessing mid-gap is 31% off. That passed our mark. It gave no value for 2 more. The tests of the method as it's run here weren't blind: the calculation, and our rules for which values count, were refined after results on those cases had been seen, though nothing was fitted to them."}, "values": {"stable_charges": null, "transition_levels": null}}}, "explaining_quantities": {"about": "These are for the first supercell, and the charges that came out stable, except those whose energy is only an estimate. Each functional relaxes from the last one's structure, and stops once it's predicted to gain under 8 meV more (16 in r²SCAN, after its first step), so distances may be a few hundredths of an Å off its own minimum, or still the last one's. One k-point can split bonds that should be equal, by as much as 6% for a soft centre in a narrow gap, and so a splitting of that size doesn't show a real distortion. A guest's move off its site may be false too. Orbitals are Kohn–Sham ones at the supercell's one k-point, which misses the band edges, and count from that functional's own valence-band top with no correction for the cell's charge, so they aren't transition levels. The nearest atoms needn't all be bonded.", "host_band_edges_on_r²SCAN's_structure_with_the_mean_potentials_aligned": {"r²SCAN": {"valence_band_top_eV": 0.0, "conduction_band_bottom_eV": 4.94}, "HSE06": {"valence_band_top_eV": -0.61, "conduction_band_bottom_eV": 5.17}}, "r²SCAN": {"moments_and_shares": "within VASP's atomic spheres", "nearest_atoms_of_the_replaced_atom_Å": {"C": [1.21]}, "by_charge": {"+2": {"is_settled": false, "nearest_atoms_Å": {"C": [1.9], "N": [2.0]}, "guest_off_its_site_Å": 1.41, "largest_move_of_a_host_atom_Å": 0.66, "the_cell's_moment_μB": 0, "highest_filled_orbital": {"eV": -0.08, "percent_on_the_guest": 0}, "lowest_empty_orbital": {"eV": 2.18, "percent_on_the_guest": 32}}, "+1": {"is_settled": false, "nearest_atoms_Å": {"C": [1.81]}, "guest_off_its_site_Å": 1.16, "largest_move_of_a_host_atom_Å": 0.44, "the_cell's_moment_μB": 1, "moment_on_the_guest_μB": 0.34, "highest_filled_orbital": {"eV": 0.22, "percent_on_the_guest": 38}, "lowest_empty_orbital": {"eV": 1.4, "percent_on_the_guest": 52}}, "0": {"is_settled": false, "nearest_atoms_Å": {"C": [1.77]}, "guest_off_its_site_Å": 0.98, "largest_move_of_a_host_atom_Å": 0.57, "the_cell's_moment_μB": 0, "highest_filled_orbital": {"eV": 1.17, "percent_on_the_guest": 60}, "lowest_empty_orbital": {"eV": 3.87, "percent_on_the_guest": 13}}, "-2": {"is_settled": false, "nearest_atoms_Å": {"C": [1.91], "Si": [2.24]}, "guest_off_its_site_Å": 0.59, "largest_move_of_a_host_atom_Å": 1.33, "the_cell's_moment_μB": 0, "highest_filled_orbital": {"eV": 2.2, "percent_on_the_guest": 61}, "lowest_empty_orbital": {"eV": 4.28, "percent_on_the_guest": 7}}}}, "HSE06": {"moments_and_shares": "Hirshfeld's and Voronoi's, in our DFT code", "nearest_atoms_of_the_replaced_atom_Å": {"C": [1.2]}, "by_charge": {"+2": {"is_settled": false, "nearest_atoms_Å": {"C": [1.91], "N": [1.98]}, "guest_off_its_site_Å": 1.41, "largest_move_of_a_host_atom_Å": 0.66, "the_cell's_moment_μB": 0, "highest_filled_orbital": {"eV": -0.08, "percent_on_the_guest": 2}, "lowest_empty_orbital": {"eV": 3.27, "percent_on_the_guest": 27}}, "+1": {"is_settled": false, "nearest_atoms_Å": {"C": [1.82]}, "guest_off_its_site_Å": 1.17, "largest_move_of_a_host_atom_Å": 0.41, "the_cell's_moment_μB": 1, "moment_on_the_guest_μB": 0.59, "highest_filled_orbital": {"eV": 0.4, "percent_on_the_guest": 42}, "lowest_empty_orbital": {"eV": 2.31, "percent_on_the_guest": 48}}, "0": {"is_settled": false, "nearest_atoms_Å": {"C": [1.76]}, "guest_off_its_site_Å": 0.98, "largest_move_of_a_host_atom_Å": 0.53, "the_cell's_moment_μB": 0, "highest_filled_orbital": {"eV": 1.41, "percent_on_the_guest": 55}, "lowest_empty_orbital": {"eV": 4.87}}, "-2": {"is_settled": false, "nearest_atoms_Å": {"C": [1.91], "Si": [2.25]}, "guest_off_its_site_Å": 0.59, "largest_move_of_a_host_atom_Å": 1.32, "the_cell's_moment_μB": 0, "highest_filled_orbital": {"eV": 2.51, "percent_on_the_guest": 57}, "lowest_empty_orbital": {"eV": 5.21, "percent_on_the_guest": 7}}}}, "DD-RSH-CAM": {"moments_and_shares": "Hirshfeld's and Voronoi's, in our DFT code", "nearest_atoms_of_the_replaced_atom_Å": {"C": [1.19]}, "by_charge": {"+2": {"is_settled": false, "nearest_atoms_Å": {"C": [1.91], "N": [1.96]}, "guest_off_its_site_Å": 1.4, "largest_move_of_a_host_atom_Å": 0.64, "the_cell's_moment_μB": 0, "highest_filled_orbital": {"eV": -0.08, "percent_on_the_guest": 10}, "lowest_empty_orbital": {"eV": 4.93, "percent_on_the_guest": 28}}, "+1": {"is_settled": false, "nearest_atoms_Å": {"C": [1.82]}, "guest_off_its_site_Å": 1.11, "largest_move_of_a_host_atom_Å": 0.38, "the_cell's_moment_μB": 1, "moment_on_the_guest_μB": 0.63, "highest_filled_orbital": {"eV": 0.39, "percent_on_the_guest": 46}, "lowest_empty_orbital": {"eV": 3.82, "percent_on_the_guest": 51}}, "0": {"is_settled": false, "nearest_atoms_Å": {"C": [1.78]}, "guest_off_its_site_Å": 1.01, "largest_move_of_a_host_atom_Å": 0.48, "the_cell's_moment_μB": 0, "highest_filled_orbital": {"eV": 1.8, "percent_on_the_guest": 57}, "lowest_empty_orbital": {"eV": 6.58, "percent_on_the_guest": 13}}, "-2": {"is_settled": false, "nearest_atoms_Å": {"C": [1.91], "Si": [2.24]}, "guest_off_its_site_Å": 0.57, "largest_move_of_a_host_atom_Å": 1.31, "the_cell's_moment_μB": 0, "highest_filled_orbital": {"eV": 2.91, "percent_on_the_guest": 59}, "lowest_empty_orbital": {"eV": 6.9, "percent_on_the_guest": 6}}, "-3": {"is_settled": false, "nearest_atoms_Å": {"C": [1.93], "Si": [2.22]}, "guest_off_its_site_Å": 0.57, "largest_move_of_a_host_atom_Å": 1.34, "the_cell's_moment_μB": 1, "moment_on_the_guest_μB": 0.04, "highest_filled_orbital": {"eV": 4.54, "percent_on_the_guest": 17}, "lowest_empty_orbital": {"eV": 7.21, "percent_on_the_guest": 4}}}}}, "structure": {"host": {"relaxed_in": "r²SCAN", "relaxed_by": "our DFT code", "cell": {"a": 5.467, "b": 13.926, "c": 4.85}, "sites": [["Si", "8b", 0.097, 0.2023, 0], ["C", "4a", 0, 0, 0.0491], ["N", "8b", 0.0282, 0.0856, 0.0553], ["N", "8b", 0.1257, 0.228, 0.6543]], "starting_structure": "a calculated one from the Materials Project"}, "defect_in_r²SCAN": {"supercell_vectors_Å": [[10.935, 0.0, 0.0], [5.467, -6.963, -7.274], [5.467, 6.963, -7.274]], "the_16_nearest_atoms_from_the_guest_by_charge_Å": {"+2, not settled": [["C", 0.19, -1.5, -1.15], ["N", 1.9, 0.05, 0.63], ["Si", 0.41, 1.92, -1.61], ["N", 0.51, 2.16, 1.46], ["C", 2.44, -1.08, 0.84], ["Si", 2.03, 1.86, 0.71], ["N", -0.2, -2.48, -1.64], ["N", -0.86, 2.84, -0.93], ["N", 1.92, 2.27, -0.93], ["N", -2.99, 0.08, 0.98], ["N", -0.01, 0.12, 3.29], ["C", -2.94, -1.13, 0.97], ["Si", -0.75, 3.17, 0.76], ["C", -0.15, -1.08, 3.37], ["Si", 0.34, 1.76, 3.16], ["N", 2.86, -2.17, 1.03]], "+1, not settled": [["C", 0.18, -1.45, -1.06], ["Si", 0.74, 1.86, -1.33], ["N", 2.62, 0.1, 1.23], ["N", 0.86, 2.17, 1.77], ["N", 0.11, -2.54, -1.48], ["N", -0.51, 2.85, -0.64], ["N", -2.78, 0.03, 1.36], ["Si", 2.38, 1.78, 1.03], ["C", -2.65, -1.17, 1.28], ["N", 2.26, 2.17, -0.63], ["Si", -0.4, 3.13, 1.06], ["C", 2.95, -1.07, 1.28], ["N", 0.29, 0.11, 3.59], ["N", -2.48, -2.36, 1.24], ["Si", -3.09, 1.66, 1.04], ["N", 0.86, 1.94, -3.03]], "0, not settled": [["C", 0.76, -1.52, -0.48], ["Si", 1.21, 1.78, -0.74], ["N", 0.03, 2.87, -0.02], ["N", 0.97, -2.68, -0.59], ["C", -2.13, -1.17, 1.95], ["N", -2.45, -0.01, 2.03], ["N", -2.71, 2.02, 0.0], ["N", 2.76, 2.02, -0.02], ["N", 1.41, 2.07, -2.43], ["Si", 0.13, 3.05, 1.69], ["Si", -1.53, 3.05, -0.76], ["N", 1.39, 2.12, 2.42], ["Si", -2.6, 1.64, 1.68], ["N", -1.82, -2.33, 1.91], ["C", -1.98, -1.15, -2.92], ["N", -2.24, 0.02, -2.96]], "-2, not settled": [["C", 1.16, -1.19, -0.94], ["Si", 0.76, 2.08, -0.37], ["N", 0.87, -2.43, -0.76], ["C", 2.36, -0.85, -1.93], ["N", -0.44, 3.12, 0.43], ["N", 2.29, 2.45, 0.44], ["N", 2.56, 0.41, -2.23], ["N", 0.98, 2.66, -2.01], ["C", -2.47, -0.75, 2.35], ["N", -2.61, 0.45, 2.37], ["C", -2.42, -0.84, -2.49], ["Si", -0.15, -3.68, -0.4], ["N", 2.85, 0.42, 2.41], ["N", -2.76, 0.31, -2.54], ["N", -2.1, -2.01, -2.42], ["Si", 2.42, 2.04, 2.09]]}}}, "notes": {"on all the methods": ["Charges from +2 to −4 were calculated, in a supercell of 84 atoms whose images lie 10.9 Å apart. There, at one mean-value k-point, away from Γ, VASP relaxed 68 defect structures with PBEsol, and then, with r²SCAN, the best at each charge that the defect held. A relaxation stops, often at its first step in the second functional, once it is predicted to gain under 4 meV more in the first or 8 meV in the second (16 after its first step), and that gain is counted. One that runs out of steps may have up to 50 meV left. The size correction (after Kumagai and Oba) uses a static permittivity of 5.0 to 8.9 by axis. Each of two sites of N had its own search through the charges. The numbers here are for the site N1, on which the defect costs least in PBEsol at a charge of 0.", "At a charge of −4 at least one starting structure didn't settle, or moved atoms too far out for this cell, and is left out.", "The levels on the other site are only for information, and are from r²SCAN's energies, counted from HSE06's valence-band top. On N2 it costs 0.48 eV more in mid-gap, and has (+1/0) at 0.90 eV; (0/−1) at 4.82 eV; (−1/−2) at 4.85 eV; (−2/−3) at 5.18 eV; (−3/−4) at 5.57 eV.", "An electron that might trap itself beside it wasn't sought.", "Only the nearest neighbours are listed, so longer bonds may be left out.", "An element's sites are numbered in the order in which the structure lists them.", "Every value leaves out spin–orbit coupling, which in r²SCAN hardly changes the host's gap.", "The host was relaxed with its symmetry kept. On a coarser k-mesh that both codes took, VASP's gap with the supercell's PAW files differs from our DFT code's in HSE06 by +0.001 eV (+0.0%), and in DD-RSH-CAM by +0.026 eV (+0.4%).", "DD-RSH-CAM's share of exact exchange comes from the electronic permittivity in r²SCAN, and wasn't made self-consistent. Fitted to the screening in the random-phase approximation on r²SCAN's bands, its inverse range is 1.31 Å⁻¹.", "The search can miss a lower structure. In the quickest 59 settled defects of a random sample, twelve further random starting structures at each charge that they held lowered the least energy at some Fermi level by over 0.1 eV in 8, in r²SCAN's first supercell, and by up to 1.3 eV (26% of that gap). This record's search had no such random structures.", "To scale any error here, 0.1 eV is 1.7% of this crystal's gap in HSE06. The tests and other runs of ours that the methods' notes cite mostly used earlier builds of the programs."], "on r²SCAN": ["The band edges are HSE06's, by our DFT code, 5.8 eV apart, with the top placed by VASP. Aligned by the mean electrostatic potential, HSE06's valence-band top lies 0.61 eV below r²SCAN's, and its conduction-band bottom 0.23 eV above r²SCAN's, whose gap is 4.94 eV with the supercell's settings. Unless it is said below, a deep level stays put while those edges move, so its depth changes by that edge's shift.", "The defect's levels aren't settled, since at a charge of −4 a rearrangement reached the far half of the cell. Started from the same rearrangement, the perfect supercell gains nothing that matters in PBEsol, so the rearrangement is the defect's own, and reaches too far for this cell.", "The study goes on without counting those runs of the defect, so none of the numbers below is settled. As the Fermi level rises through the gap, the defect's charge goes from +2 to +1, then 0, then −2. (+2/+1) lies 0.96 eV above the valence-band top and 4.81 eV below the conduction-band bottom. (+1/0) lies 1.49 eV above the valence-band top and 4.29 eV below the conduction-band bottom. (0/−2) lies 4.10 eV above the valence-band top and 1.67 eV below the conduction-band bottom. It takes more than one electron at once (negative U), and there the charge −1 lies 0.19 eV higher.", "At a charge of 0, it has 1 C at 1.77 Å and 1 Si at 2.28 Å, where N had 1 C at 1.20 Å and 1 Si at 1.69 Å, and lies 1.0 Å off the site. At a charge of +1, with one unpaired electron and 52% of the atoms' spin on one As, it has 1 C at 1.81 Å and 1 Si at 2.40 Å, where N had 1 C at 1.20 Å and 1 Si at 1.69 Å, and lies 1.2 Å off the site. At a charge of +2, it has 1 C at 1.90 Å, 1 N at 2.00 Å and 1 Si at 2.54 Å, where N had 1 C at 1.20 Å and 1 Si at 1.69 Å, and lies 1.4 Å off the site. At a charge of −2, it has 1 C at 1.91 Å and 1 Si at 2.24 Å, where N had 1 C at 1.20 Å and 1 Si at 1.69 Å, and lies 0.6 Å off the site, and one C atom has moved 1.3 Å off its site.", "Formation energy, not settled: 3.31 eV with the Fermi level in mid-gap (0.86 eV at the valence-band top and −0.03 eV at the conduction-band bottom), with chemical potentials, counted from the elements at 0 K, of 0.00 eV for As and 0.00 eV for N, in equilibrium with elemental As. By these energies the crystal can't form from N₂ at 1000 K and 1 bar (−1.03 eV for N), so, of the growths that its competing phases allow, the one that needs the least of that gas is taken, whether or not it is the best. Where the energy is below zero, the defect would form until it had moved the Fermi level. These energies put the crystal 82 meV per atom above its competing phases of other formulas, so it is taken as level with them, which narrows the chemical potentials' range or fixes them.", "At a charge of −2 the defect can capture a hole from the valence-band top, which frees 3.92 eV. Its luminescence isn't settled, since its levels aren't, so these numbers are only for information. The atoms then move, by 7.7 amu^½ Å in mass-weighted distance, and give 0.93 eV to phonons, so the emission peaks at 2.99 eV. Of that relaxation, 0.17 eV is the correction for the cell's size, mostly for the ions' polarisation beyond it. The motion and its forces are only those within the cell. By the forces that set off that motion, the phonons' mean energy is 61 meV, and so the Huang–Rhys factor is 15. That makes the band 0.56 eV wide at half its height in the cold, and 0.62 eV at 300 K. The two states' parabolas cross 2.4 eV up, which is the classical barrier to capture without light. Any error in HSE06's gap passes into these energies. This capture is at the level (−1/−2), 3.92 eV above the valence-band top and 1.85 eV below the conduction-band bottom. That isn't among the levels above, since the state at a charge of −1 misses being stable by 0.19 eV where it comes nearest. In that state, with one unpaired electron and 53% of the atoms' spin on one C, it has 1 C at 1.85 Å and 1 Si at 2.25 Å, where N had 1 C at 1.20 Å and 1 Si at 1.69 Å, and lies 0.9 Å off the site, and one N atom has moved 0.7 Å off its site.", "These further numbers aren't settled. Another state at a charge of −4 isn't counted, since a rearrangement reached the far half of the cell. If it is counted, then by r²SCAN's own states, at +2, +1, 0, −1, −2, −3 and −4, (−2/−4) lies 0.76 eV below the conduction-band bottom.", "The chemical potentials rest on energies at 0 K in r²SCAN, by our DFT code, of the elements, the host and any competing phases, each relaxed within its symmetry and searched for lower magnetic states in small cells. Those phases were picked from lists of known and predicted crystals by earlier calculations and learned potentials' estimates, so one may have been missed. Unmeasured cells that seem to be only the host with a little of the guest weren't counted."], "on HSE06": ["The defect's levels aren't settled, since at a charge of −4 a rearrangement reached the far half of the cell. Started from the same rearrangement, the perfect supercell gains nothing that matters in PBEsol, so the rearrangement is the defect's own, and reaches too far for this cell. The study goes on without counting those runs of the defect, so none of the numbers below is settled.", "Our DFT code then relaxed the perfect cell and eight of the defect's structures in HSE06, on the same lattice. The perfect cell's atoms moved by up to 0.01 Å, which gained 0.07 eV, and the defect's structures were given the same moves beforehand. The valence-band top and the gap of 5.78 eV are HSE06's by our DFT code for the crystal's own cell, whose atoms were relaxed likewise, but on a k-mesh and with its symmetry kept. That widened the gap by 0.01 eV.", "At each structure's end our DFT code searched for a lower electronic state, with the net spin free. The atoms were held in that search, so it can miss a state that is lower only once they have moved. For the states that count it found none more than 0.03 eV lower.", "As the Fermi level rises through the gap, the defect's charge goes from +2 to +1, then 0, then −2. (+2/+1) lies 1.09 eV above the valence-band top and 4.69 eV below the conduction-band bottom. (+1/0) lies 1.51 eV above the valence-band top and 4.27 eV below the conduction-band bottom. (0/−2) lies 4.09 eV above the valence-band top and 1.69 eV below the conduction-band bottom. It takes more than one electron at once (negative U), and there the charge −1 lies 0.25 eV higher.", "Counting from the valence-band top, the study from r²SCAN's energies, in HSE06's gap of 5.77 eV on r²SCAN's structure, has (+2/+1) at 0.96 eV; (+1/0) at 1.49 eV; (0/−2) at 4.10 eV.", "At a charge of 0, it has 1 C at 1.76 Å and 1 Si at 2.25 Å, where N had 1 C at 1.20 Å and 1 Si at 1.69 Å, and lies 1.0 Å off the site. At a charge of +1, with one unpaired electron and 59% of the atoms' spin on one As, it has 1 C at 1.82 Å and 1 Si at 2.39 Å, where N had 1 C at 1.20 Å and 1 Si at 1.69 Å, and lies 1.2 Å off the site. At a charge of +2, it has 1 C at 1.91 Å, 1 N at 1.98 Å and 1 Si at 2.52 Å, where N had 1 C at 1.20 Å and 1 Si at 1.69 Å, and lies 1.4 Å off the site. At a charge of −2, it has 1 C at 1.91 Å and 1 Si at 2.25 Å, where N had 1 C at 1.20 Å and 1 Si at 1.69 Å, and lies 0.6 Å off the site, and one C atom has moved 1.3 Å off its site.", "The defect's own relaxation in HSE06 gained 0.04 eV at +2, 0.04 eV at +1, 0.02 eV at 0, 0.02 eV at −1, 0.02 eV at −2, 0.03 eV at −3 and 0.03 eV at −4.", "At a charge of −2 the defect can capture a hole from the valence-band top, which frees 3.85 eV. Its luminescence isn't settled, since its levels aren't, so these numbers are only for information. The atoms then move, by 7.8 amu^½ Å in mass-weighted distance, and give 0.84 eV to phonons, so the emission peaks at 3.00 eV. Of that relaxation, 0.17 eV is the correction for the cell's size, mostly for the ions' polarisation beyond it. The motion and its forces are only those within the cell. By the forces that set off that motion, the phonons' mean energy is 68 meV, and so the Huang–Rhys factor is 12. That makes the band 0.56 eV wide at half its height in the cold, and 0.61 eV at 300 K. The two states' parabolas cross 2.7 eV up, which is the classical barrier to capture without light. Any error in HSE06's gap passes into these energies. This capture is at the level (−1/−2), 3.85 eV above the valence-band top and 1.94 eV below the conduction-band bottom. That isn't among the levels above, since the state at a charge of −1 misses being stable by 0.25 eV where it comes nearest. In that state, with one unpaired electron and 46% of the atoms' spin on one C, it has 1 C at 1.86 Å and 1 Si at 2.25 Å, where N had 1 C at 1.20 Å and 1 Si at 1.69 Å, and lies 0.9 Å off the site, and one N atom has moved 0.7 Å off its site.", "These further numbers aren't settled. Another state at a charge of −4 isn't counted, since a rearrangement reached the far half of the cell before the hybrid's own relaxation. If it is counted, then by HSE06's own states, at +2, +1, 0, −1, −2, −3 and −4, (−2/−4) lies 0.73 eV below the conduction-band bottom."], "on DD-RSH-CAM": ["The defect's levels aren't settled, since at a charge of −4 a rearrangement reached the far half of the cell. Started from the same rearrangement, the perfect supercell gains nothing that matters in PBEsol, so the rearrangement is the defect's own, and reaches too far for this cell. The study goes on without counting those runs of the defect, so none of the numbers below is settled.", "Our DFT code then relaxed the perfect cell and eight of the defect's structures in DD-RSH-CAM, on the same lattice. The perfect cell's atoms moved by up to 0.05 Å, which gained 0.36 eV, and the defect's structures were given the same moves beforehand. The valence-band top and the gap of 7.46 eV are DD-RSH-CAM's by our DFT code for the crystal's own cell, whose atoms were relaxed likewise, but on a k-mesh and with its symmetry kept. That widened the gap by 0.04 eV. DD-RSH-CAM's share of exact exchange falls from 100% at short range to 30% at long range, which is the inverse of the crystal's electronic permittivity, and is half way between at 0.4 Å.", "At each structure's end our DFT code searched for a lower electronic state, with the net spin free. The atoms were held in that search, so it can miss a state that is lower only once they have moved. For the states that count it found none more than 0.03 eV lower.", "As the Fermi level rises through the gap, the defect's charge goes from +2 to +1, then 0, then −2, then −3. (+2/+1) lies 1.95 eV above the valence-band top and 5.50 eV below the conduction-band bottom. (+1/0) lies 2.48 eV above the valence-band top and 4.98 eV below the conduction-band bottom. (0/−2) lies 5.18 eV above the valence-band top and 2.28 eV below the conduction-band bottom. It takes more than one electron at once (negative U), and there the charge −1 lies 0.14 eV higher. (−2/−3) lies 6.95 eV above the valence-band top and 0.51 eV below the conduction-band bottom.", "Counting from the valence-band top, the study from r²SCAN's energies, in HSE06's gap of 5.8 eV, has (+2/+1) at 0.96 eV; (+1/0) at 1.49 eV; (0/−2) at 4.10 eV. That puts (+2/+1) 4.81 eV, (+1/0) 4.29 eV and (0/−2) 1.67 eV below HSE06's conduction-band bottom.", "At a charge of 0, it has 1 C at 1.78 Å and 1 Si at 2.26 Å, where N had 1 C at 1.19 Å and 1 Si at 1.69 Å, and lies 1.0 Å off the site. At a charge of +1, with one unpaired electron and 63% of the atoms' spin on one As, it has 1 C at 1.82 Å and 1 Si at 2.38 Å, where N had 1 C at 1.19 Å and 1 Si at 1.69 Å, and lies 1.1 Å off the site. At a charge of +2, it has 1 C at 1.91 Å, 1 N at 1.96 Å and 1 Si at 2.51 Å, where N had 1 C at 1.19 Å and 1 Si at 1.69 Å, and lies 1.4 Å off the site. At a charge of −2, it has 1 C at 1.91 Å and 1 Si at 2.24 Å, where N had 1 C at 1.19 Å and 1 Si at 1.69 Å, and lies 0.6 Å off the site, and one C atom has moved 1.3 Å away from the defect's site. At a charge of −3, with one unpaired electron and 59% of the atoms' spin on two C and one N, it has 1 C at 1.93 Å and 1 Si at 2.22 Å, where N had 1 C at 1.19 Å and 1 Si at 1.69 Å, and lies 0.6 Å off the site, and one C atom has moved 1.3 Å off its site.", "The defect's own relaxation in DD-RSH-CAM gained 0.19 eV at +2, 0.17 eV at +1, 0.12 eV at 0, 0.10 eV at −1, 0.17 eV at −2, 0.17 eV at −3 and 0.12 eV at −4.", "At a charge of +1 the defect can capture an electron from the conduction-band bottom, which frees 4.98 eV. Its luminescence isn't settled, since its levels aren't, so these numbers are only for information. The atoms then move, by 6.2 amu^½ Å in mass-weighted distance, and give 0.81 eV to phonons, so the emission peaks at 4.17 eV. Of that relaxation, 0.27 eV is the correction for the cell's size, mostly for the ions' polarisation beyond it. The motion and its forces are only those within the cell. By the forces that set off that motion, the phonons' mean energy is 104 meV, and so the Huang–Rhys factor is 7.8. That makes the band 0.69 eV wide at half its height in the cold, and 0.70 eV at 300 K. The two states' parabolas cross 5.4 eV up, which is the classical barrier to capture without light. Any error in DD-RSH-CAM's gap passes into these energies.", "These further numbers aren't settled. Another state at a charge of −4 isn't counted, since a rearrangement reached the far half of the cell before the hybrid's own relaxation. If it is counted, then by DD-RSH-CAM's own states, at +2, +1, 0, −1, −2, −3 and −4, (−2/−4) lies 1.29 eV below the conduction-band bottom."]}, "run_times": ["HSE06 single point, with a search for lower states, in our DFT code, 2 runs (84 atoms): 262 to 279 s each on 8 vCPUs (AMD EPYC).", "HSE06 relaxation, with a search for lower states, in our DFT code, 9 runs (84 atoms): 236 to 1,279 s each on 8 vCPUs (AMD EPYC, Intel Xeon).", "HSE06 band edges of the host in our DFT code (14 atoms): 15 s on 16 vCPUs (AMD EPYC).", "HSE06 relaxation of the host's own cell in our DFT code (14 atoms): 46 s on 8 vCPUs (Intel Xeon).", "HSE06 band edges of the host in our DFT code (14 atoms): 40 s on 8 vCPUs (AMD EPYC).", "DD-RSH-CAM single point, with a search for lower states, in our DFT code, 2 runs (84 atoms): 152 to 283 s each on 8 vCPUs (AMD EPYC).", "DD-RSH-CAM relaxation, with a search for lower states, in our DFT code, 9 runs (84 atoms): 471 to 3,338 s each on 8 vCPUs (AMD EPYC, Intel Xeon).", "DD-RSH-CAM band edges of the host in our DFT code (14 atoms): 22 s on 16 vCPUs (AMD EPYC).", "DD-RSH-CAM relaxation of the host's own cell in our DFT code (14 atoms): 86 s on 8 vCPUs (AMD EPYC).", "DD-RSH-CAM band edges of the host in our DFT code (14 atoms): 120 s on 8 vCPUs (Intel Xeon)."]}